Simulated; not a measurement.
{"formula": "BaI2", "space_group": "Pnma", "property": "orbital make-up of the electronic states", "method": {"name": "r²SCAN+rVV10, with Löwdin's projections of the states", "program": "our DFT code", "known_error": "In our tests on 61 crystals, our DFT code and VASP agreed within 0.05 eV on a centre and 1 point on a share nine times in ten, but another choice of orbitals often changes a share by 10 to 60% of itself, and typically moves a centre by 0.1 eV, or by 0.3 for an early metal's d and 0.7 for a metal's p."}, "notes": ["Our DFT code projects the states on free atoms' orbitals, made orthogonal by Löwdin's method, and our own script averages over energy, so counts and shares are approximate.", "A shell's centre is the mean energy of the middle 80% of its filled states, over all its element's atoms, and its marks are the means around their 10% and 90% points. Its count includes its share of the bonds, so a formally empty shell has one too.", "Energies are from the valence-band top, and states are counted down to −17 eV. A shell may have gaps between its marks, so its centre is a mean and needn't be a level. Weight in a distant band can pull a mark far out, and the centre too.", "The shares of the highest filled and the lowest empty state are means over any states that are degenerate with them. Those within 0.3 eV can differ, since a flatter band nearby can outweigh that state.", "The rest of the states lies in shells that aren't named, such as most elements' outer s, or in no orbital, as between the atoms. Most metals' empty p shells aren't projected on, so their neighbours' counts and shares take in part of that weight.", "The empty d shell of Ba is projected on for the shares, and not for the counts.", "The d shell of Ba is wide enough to take in part of the neighbours' states, so its weight in the filled states can be too high.", "These states are calculated without spin–orbit coupling, which would split Ba 5p and I 5p.", "The remaining notes are on the crystal's structure and ground state.", "The gap of a halide in r²SCAN+rVV10 is typically 25 to 35% too narrow, by our tests.", "With spin–orbit coupling a gap in r²SCAN+rVV10 is usually too narrow, so it needn't be nearer the real one than the gap without."], "structure": {"cell": {"a": 8.886, "b": 5.272, "c": 10.692}, "sites": [["Ba", "4c", 0.2493, 0.25, 0.1213], ["I", "4c", 0.027, 0.25, 0.8316], ["I", "4c", 0.1439, 0.25, 0.431]], "relaxed_in": "r²SCAN+rVV10", "starting_structure": "a measured one from the Crystallography Open Database"}, "values": {"filled_shells": {"Ba 5p": {"electrons_per_atom": 6.0, "centre_eV": -12.3, "lower_mark_eV": -12.6, "upper_mark_eV": -11.5}, "I 5p": {"electrons_per_atom": 5.7, "centre_eV": -1.25, "lower_mark_eV": -2.3, "upper_mark_eV": -0.3}}, "shares_within_0.3_eV_of_the_valence_band_top_percent": {"I 5p": 95, "Ba 5d": 4, "the rest": 2}, "shares_within_0.3_eV_of_the_conduction_band_bottom_percent": {"Ba 5d": 81, "I 5p": 2, "the rest": 17}, "shares_of_the_highest_filled_state_percent": {"I 5p": 96, "Ba 5d": 2, "the rest": 1}, "shares_of_the_lowest_empty_state_percent": {"Ba 5d": 80, "I 5p": 1, "the rest": 19}}, "ground_state": {"method": "r²SCAN+rVV10", "program": "our DFT code", "energy_above_hull_meV_per_atom": 0, "magnetic_order": "none"}, "notes_on_the_results": {"notes": ["The highest energy at which Ba 5p holds most of the states is −12.20 eV, and the next band begins 0.40 eV above that."]}, "run_times": {"this_property": ["Our DFT code, r²SCAN+rVV10 single point with density of states, 2 runs (12 atoms, 45 k-points, 462-point k-mesh for the density of states): 27 to 49 s each on 16 vCPUs (AMD EPYC).", "Of these, the runs added for the analysis of the shells (methods run: r²SCAN+rVV10) used 7.2 vCPU-minutes.", "Of these, the runs added for the analysis of the band edges (methods run: r²SCAN+rVV10) used 13 vCPU-minutes.", "A calculation may also rest on runs that weren't added for it."]}}